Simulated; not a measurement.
{"formula": "CuMg3O4", "space_group": "Cmmm", "property": "shifts of the vibrations at Γ with pressure", "method": {"name": "harmonic modes at Γ, from force constants by displacements in r²SCAN, in cells with 2% less and more volume, with the shape and atoms relaxed, in the same magnetic order", "program": "The DFT code, with our own scripts for the modes and their slopes", "known_error": "We haven't tested a magnet's slopes against measurement, but in 14 insulators without moments, half of 62 measured slopes, all under 10 cm⁻¹ per GPa, were met within 0.4."}, "notes": ["A Grüneisen parameter is −d ln ν/d ln V, and a slope is that times the frequency over the bulk modulus, both at zero pressure and 0 K.", "In our tests, two codes' Grüneisen parameters differed by up to 0.15 for lines above 170 cm⁻¹, and mostly by up to 0.4 for those from 90 to 150, and none under 90 was compared. For a line near 90 cm⁻¹ that pressure softens fast, they were −5.9 and −4.4.", "Polar modes are taken at their transverse frequencies.", "Wavevectors q are in the reciprocal axes of the conventional cell.", "The remaining notes are on the crystal's structure and ground state.", "r²SCAN can choose the wrong magnetic order, or give one to a crystal that really has none."], "caution": "Some of these results are doubtful; see the notes after them.", "values": {"highest_mode_slope_cm-1_per_GPa": 3.5, "highest_mode_gruneisen_parameter": 1.0, "least_gruneisen_parameter_of_modes_from_50_cm-1": 0.89, "modes": [{"frequency_cm-1": 123, "symmetry": "B2g", "allowed_in": "Raman", "gruneisen_parameter": 4.3, "slope_cm-1_per_GPa": 3.1, "kinetic_energy_and_motion": "O 100%; stretches Cu–O and Mg–O"}, {"frequency_cm-1": 158, "symmetry": "B1u", "allowed_in": "infrared", "gruneisen_parameter": 2.9, "slope_cm-1_per_GPa": 2.8, "kinetic_energy_and_motion": "Cu 67%, Mg 19%; stretches Cu–O"}, {"frequency_cm-1": 213, "symmetry": "B3u", "allowed_in": "infrared", "gruneisen_parameter": 2.27, "slope_cm-1_per_GPa": 2.9, "kinetic_energy_and_motion": "Cu 60%, Mg 27%; stretches Cu–O"}, {"frequency_cm-1": 244, "symmetry": "B2u", "allowed_in": "infrared", "gruneisen_parameter": 1.8, "slope_cm-1_per_GPa": 2.6, "kinetic_energy_and_motion": "Mg 62%, Cu 36%"}, {"frequency_cm-1": 246, "symmetry": "Au", "allowed_in": "neither Raman nor infrared", "gruneisen_parameter": 2.48, "slope_cm-1_per_GPa": 3.7, "kinetic_energy_and_motion": "Mg 100%"}, {"frequency_cm-1": 266, "symmetry": "B3u", "allowed_in": "infrared", "gruneisen_parameter": 1.12, "slope_cm-1_per_GPa": 1.8, "kinetic_energy_and_motion": "Mg 83%, O 16%"}, {"frequency_cm-1": 280, "symmetry": "B1u", "allowed_in": "infrared", "gruneisen_parameter": 0.89, "slope_cm-1_per_GPa": 1.5, "kinetic_energy_and_motion": "Mg 78%, O 21%"}, {"frequency_cm-1": 325, "symmetry": "B3g", "allowed_in": "Raman", "gruneisen_parameter": 2.3, "slope_cm-1_per_GPa": 4.5, "kinetic_energy_and_motion": "O 100%; stretches Mg–O"}, {"frequency_cm-1": 359, "symmetry": "B3u", "allowed_in": "infrared", "gruneisen_parameter": 2.6, "slope_cm-1_per_GPa": 5.6, "kinetic_energy_and_motion": "O 54%, Mg 45%; stretches Mg–O"}, {"frequency_cm-1": 366, "symmetry": "B1u", "allowed_in": "infrared", "gruneisen_parameter": 2.59, "slope_cm-1_per_GPa": 5.7, "kinetic_energy_and_motion": "O 60%, Mg 40%; stretches Mg–O"}, {"frequency_cm-1": 366, "symmetry": "B2u", "allowed_in": "infrared", "gruneisen_parameter": 0.97, "slope_cm-1_per_GPa": 2.1, "kinetic_energy_and_motion": "Mg 63%, Cu 24%"}, {"frequency_cm-1": 371, "symmetry": "B1g", "allowed_in": "Raman", "gruneisen_parameter": 1.87, "slope_cm-1_per_GPa": 4.2, "kinetic_energy_and_motion": "O 100%; stretches Mg–O"}, {"frequency_cm-1": 386, "symmetry": "Ag", "allowed_in": "Raman", "gruneisen_parameter": 1.69, "slope_cm-1_per_GPa": 3.9, "kinetic_energy_and_motion": "O 100%; stretches Cu–O and Mg–O"}, {"frequency_cm-1": 409, "symmetry": "B3u", "allowed_in": "infrared", "gruneisen_parameter": 2.02, "slope_cm-1_per_GPa": 5.0, "kinetic_energy_and_motion": "O 83%, Mg 17%; stretches Mg–O"}, {"frequency_cm-1": 424, "symmetry": "B1u", "allowed_in": "infrared", "gruneisen_parameter": 2.16, "slope_cm-1_per_GPa": 5.5, "kinetic_energy_and_motion": "O 73%, Mg 27%; stretches Mg–O"}, {"frequency_cm-1": 450, "symmetry": "B2u", "allowed_in": "infrared", "gruneisen_parameter": 1.52, "slope_cm-1_per_GPa": 4.1, "kinetic_energy_and_motion": "Mg 60%, O 40%; stretches Mg–O"}, {"frequency_cm-1": 488, "symmetry": "B3u", "allowed_in": "infrared", "gruneisen_parameter": 1.05, "slope_cm-1_per_GPa": 3.1, "kinetic_energy_and_motion": "Mg 92%"}, {"frequency_cm-1": 504, "symmetry": "B2u", "allowed_in": "infrared", "gruneisen_parameter": 1.16, "slope_cm-1_per_GPa": 3.5, "kinetic_energy_and_motion": "Mg 72%, O 24%; stretches Mg–O"}, {"frequency_cm-1": 559, "symmetry": "B1g", "allowed_in": "Raman", "gruneisen_parameter": 1.07, "slope_cm-1_per_GPa": 3.6, "kinetic_energy_and_motion": "O 100%; stretches Mg–O"}, {"frequency_cm-1": 582, "symmetry": "Ag", "allowed_in": "Raman", "gruneisen_parameter": 1.07, "slope_cm-1_per_GPa": 3.8, "kinetic_energy_and_motion": "O 100%; stretches Cu–O and Mg–O"}, {"frequency_cm-1": 585, "symmetry": "B2u", "allowed_in": "infrared", "gruneisen_parameter": 1.0, "slope_cm-1_per_GPa": 3.5, "kinetic_energy_and_motion": "O 90%"}], "bulk_modulus_GPa": 166, "percent_change_of_axes_for_1_percent_of_volume": {"a": 0.4, "b": 0.23, "c": 0.38}}, "structure": {"cell": {"a": 6.068, "b": 8.168, "c": 3.023}, "sites": [["Cu", "2a", 0, 0, 0], ["Mg", "2b", 0.5, 0, 0], ["Mg", "4f", 0.25, 0.25, 0.5], ["O", "4h", 0.267, 0, 0.5], ["O", "4i", 0, 0.2416, 0]], "relaxed_in": "r²SCAN", "starting_structure": "a calculated one from the Alexandria database"}, "ground_state": {"method": "r²SCAN", "program": "dft", "energy_above_hull_meV_per_atom": 64, "magnetic_order": "antiferromagnetic"}, "notes_on_the_results": {"notes": ["Its harmonic spectrum, by frozen waves, has a mode of 117i cm⁻¹ at q = (1/2, 1/2, 0), so the crystal may distort at 0 K, and all of this is for the undistorted structure.", "The remaining notes are on the crystal's structure and ground state.", "Another structure of this formula, one from the Materials Project in space group Pm-3m, lies 33 meV per atom below the crystal.", "Without a U, the gap in r²SCAN of a compound with moments on an open d shell can be several times too narrow."]}, "run_times": {"this_property": ["r²SCAN relaxation in a fixed cell, 6 runs (16 atoms, 264 k-points, spin-polarised): from 10 s (1 step) to 22 s (4 steps) on 16 vCPUs (AMD EPYC), summing to 88 s.", "r²SCAN finite-difference Γ-point phonons with their ground state, 3 runs (16 atoms, 264 k-points, spin-polarised): 2.9 to 5.0 min each on 16 vCPUs (Intel Xeon), summing to 12 min.", "Together these used 3.7 vCPU-hours."]}}